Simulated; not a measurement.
{"formula": "Sc5RuIr4", "space_group": "P4/mmm", "property": "plasma frequency and Fermi velocity", "method": {"name": "r²SCAN", "program": "The DFT code and BoltzTraP2 26.3.1", "known_error": "In our tests on 28 metals, its plasma frequencies missed the measured ones by 13% in the median and were mostly too high, most of all in the magnets Fe and FeSn, at 1.7 and 2.6 times the measured."}, "notes": ["BoltzTraP2 interpolated the bands from 308 irreducible k-points. The sums over the Fermi surface are at 300 K, without spin–orbit coupling. The plasma frequency is Drude's, unscreened. All electrons are taken to have one mean free path λ, which isn't calculated. Correlations that make electrons heavier are left out."], "values": {"plasma_frequency_eV": 4.38, "rms_fermi_velocity_1e5_m_per_s": 7.73, "resistivity_times_mean_free_path_1e-16_ohm_m2": 20.7, "lowest_plasma_frequency_eV": 4.0, "highest_plasma_frequency_eV": 4.55, "resistivity_times_mean_free_path_along_best_axis_1e-16_ohm_m2": 18.8, "resistivity_times_mean_free_path_along_worst_axis_1e-16_ohm_m2": 25.9}, "structure": {"cell": {"a": 3.201, "c": 16.079}, "sites": [["Sc", "1a", 0, 0, 0], ["Sc", "2g", 0, 0, 0.2017], ["Sc", "2g", 0, 0, 0.4028], ["Ru", "1d", 0.5, 0.5, 0.5], ["Ir", "2h", 0.5, 0.5, 0.1002], ["Ir", "2h", 0.5, 0.5, 0.3005]], "relaxed_in": "r²SCAN", "starting_structure": "a calculated one from the Alexandria database"}, "ground_state": {"method": "r²SCAN", "program": "dft", "energy_above_hull_meV_per_atom": 14, "magnetic_order": "none"}, "notes_on_the_results": {"notes": ["The plasma frequency is 4.55 eV in the ab plane and 4.00 along c, with a root mean square of 4.38. On their own k-mesh, these sums have 0.20 states per eV and atom at the Fermi level.", "The resistivity times λ is 18.8 × 10⁻¹⁶ Ω m² in the ab plane and 25.9 along c, with a harmonic mean of 20.7."]}, "run_times": {"this_property": ["r²SCAN single point with band energies (10 atoms, 288 k-points, bands at 57 k-points): 18 s on 4 vCPUs (AMD EPYC).", "r²SCAN single point with band energies, 4 runs (10 atoms, 288 k-points): from 7 s (bands at 132 k-points) to 31 s (bands at 320 k-points) on 16 vCPUs, summing to 67 s.", "BoltzTraP2, band interpolation and Boltzmann transport, 3 runs (10 atoms, 10 bands): from 10 s (57 irreducible k-points) to 16 s (308 irreducible k-points) on 4 vCPUs (AMD EPYC), summing to 38 s.", "Together these used 22 vCPU-minutes."]}}